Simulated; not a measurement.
{"formula": "Cu3B2P2O9(HPO4)(OH)2", "space_group": "Cc", "property": "magnetic ground state among collinear orders", "method": {"name": "r²SCAN+U (U = 3 eV on Cu)", "program": "dft", "known_error": "It can choose the wrong order, or give one to a crystal that really has none, and on three antiferromagnets of divalent Cu in our tests, r²SCAN with a U made the strongest coupling 1.3 to 1.9 times the measured one. Its competing phases and elements may have used any of our builds. Put on one zero, their energies agreed within 0.13 meV per atom in nine of ten, but about one magnetic run in fifty ended in another state."}, "notes": ["The moments are spins alone, and a site's is that within a sphere whose radius is about 0.4 of its atom's shortest bond.", "A label such as Cu1 counts that element's sites, in the structure's order.", "In our tests on ten oxides and oxychlorides of divalent Cu, the gap in r²SCAN with a U missed measured ones by 0.4 eV on average, and was from 1.0 too narrow to 0.4 too wide."], "caution": "Some of these results are doubtful; see the notes after them.", "structure": {"cell": {"a": 6.212, "b": 13.574, "c": 11.961, "beta": 97.77}, "sites": [["Cu", "4a", 0, 0.0393, 0], ["Cu", "4a", 0.1622, 0.4333, 0.7982], ["Cu", "4a", 0.3296, 0.0755, 0.6814], ["H", "4a", 0.068, 0.2906, 0.4072], ["H", "4a", 0.2308, 0.2552, 0.6344], ["H", "4a", 0.2699, 0.2843, 0.9142], ["B", "4a", 0.0356, 0.2333, 0.1028], ["B", "4a", 0.4621, 0.2569, 0.3847], ["P", "4a", 0.0163, 0.4111, 0.5201], ["P", "4a", 0.159, 0.1115, 0.2956], ["P", "4a", 0.3401, 0.3743, 0.189], ["O", "4a", 0.0106, 0.0713, 0.6316], ["O", "4a", 0.0649, 0.1447, 0.1763], ["O", "4a", 0.0946, 0.3593, 0.6301], ["O", "4a", 0.1347, 0.3139, 0.8801], ["O", "4a", 0.154, 0.4409, 0.2172], ["O", "4a", 0.192, 0.4744, 0.4761], ["O", "4a", 0.2355, 0.2918, 0.1123], ["O", "4a", 0.2499, 0.2031, 0.3653], ["O", "4a", 0.313, 0.0259, 0.0257], ["O", "4a", 0.3403, 0.0372, 0.286], ["O", "4a", 0.3555, 0.2088, 0.6343], ["O", "4a", 0.4446, 0.1701, 0.9247], ["O", "4a", 0.4683, 0.3335, 0.2979], ["O", "4a", 0.4797, 0.4341, 0.8533], ["O", "4a", 0.4863, 0.309, 0.4907]], "relaxed_in": "r²SCAN+U (U = 3 eV on Cu)", "starting_structure": "a calculated one from the Materials Cloud three-dimensional crystals database, as copied in the data set Massive Atomic Diversity"}, "values": {"magnetic_order": "ferrimagnetic", "kind_of_order_is_decided_in_this_method": false, "net_moment_μB_per_formula_unit": 1.0, "magnetisation_T": 0.047, "site_moments_μB": {"Cu1": 0.76, "Cu2": 0.78, "Cu3": -0.77, "O1": -0.03, "O6": 0.06, "O9": 0.04, "O14": 0.05, "O15": 0.04}, "list_of_orders": [{"order": "spins opposed in all of the Cu2–Cu3 pairs at 3.03 Å, all of the Cu1–Cu3 pairs at 3.18 Å, none of the Cu1–Cu2 pairs at 3.31 Å and none of the Cu2–Cu3 pairs at 5.20 Å", "energy_meV_per_magnetic_atom": -1.3}, {"order": "spins opposed in all of the Cu2–Cu3 pairs at 3.03 Å, none of the Cu1–Cu3 pairs at 3.18 Å, none of the Cu1–Cu2 pairs at 3.31 Å and none of the Cu2–Cu3 pairs at 5.20 Å", "energy_meV_per_magnetic_atom": -1.3}, {"order": "spins opposed in all of the Cu2–Cu3 pairs at 3.03 Å, none of the Cu1–Cu3 pairs at 3.18 Å, none of the Cu1–Cu2 pairs at 3.31 Å and all of the Cu2–Cu3 pairs at 5.20 Å", "energy_meV_per_magnetic_atom": -1.1}, {"order": "the ground state's order (spins opposed in all of the Cu2–Cu3 pairs at 3.03 Å, all of the Cu1–Cu3 pairs at 3.18 Å, none of the Cu1–Cu2 pairs at 3.31 Å and all of the Cu2–Cu3 pairs at 5.20 Å)", "energy_meV_per_magnetic_atom": -1.0}, {"order": "parallel spins", "energy_meV_per_magnetic_atom": 0}]}, "ground_state": {"method": "r²SCAN+U", "program": "dft", "energy_above_hull_meV_per_atom": 5}, "notes_on_the_results": {"notes": ["By their coarse meshes of k-points, the list's energies can be several meV off.", "The magnetic order is undecided, since the lowest states are too close to rank with confidence. One of them has opposed spins and no net moment, and the values are for another. Spins are opposed in all of the Cu2–Cu3 pairs at 3.03 Å and in all of the Cu1–Cu3 pairs at 3.18 Å.", "No state is clearly lower than this one, of those found from 30 collinear starts. The list's distances and energies, per Cu, are from rougher runs with fewer k-points, on the structure relaxed from parallel spins. With the full k-points, and relaxed only where that promised a gain, this state lies 1.0 meV per Cu below parallel spins. Relaxing this order promised next to no gain, so its structure is the one to which the parallel start relaxed. In the rougher runs, an opposed order at −1.3 meV per Cu has a gap in r²SCAN+U that is 0.09 eV wider than parallel spins'. The list leaves out further states, from −1.0 up.", "The electrons with a U may settle in several states, and this is the lowest that a search found in this cell."]}}